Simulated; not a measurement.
{"formula": "Sr4Ti3O10", "space_group": "I4/mmm", "property": "core-level shift in X-ray photoemission", "of": {"line": "Ti 2p", "reference": "titanium, in space group 194"}, "method": {"name": "r²SCAN without spin–orbit coupling, with a core electron taken out of one atom in a supercell of 153 atoms, and the valence electrons relaxed (ΔSCF). Our own script subtracts the reference crystal's result", "program": "VASP 6.6.1, with our DFT code and pydefect 0.10.1 for a charged supercell's images", "known_error": "In our tests on 16 lines of oxides with a gap, 11 shifts were 0.4 to 1.5 eV above the measured ones, by 1.1 on average, and the others, which were Ti's and those of the narrow-gap Bi₂O₂Se, were up to 0.8 below them."}, "notes": ["The hole leaves the supercell charged. The screening part includes a correction of +0.32 eV for its periodic images, with the electrons' permittivity of 5.0 to 5.2 that our DFT code gives in r²SCAN.", "Counted from the valence band's top, as the known error's measurements of such crystals are too, a shift tells as much of that top as of the atom's charge. Counted from the Fermi level, as most spectra are, the line would lie higher by up to that top's real distance from the conduction band. The top is r²SCAN's, whose error differs between kinds of state, so a small shift between two crystals with unlike tops may be the functional's.", "The sites of Ti are numbered as the structure lists them, and a value without a site is the mean over its atoms.", "A positive shift is a higher binding energy than the reference's. The initial-state part is from the level's depth in the ground state, and the screening part is positive where the hole is screened less well than in the reference. Satellites, vibrations and surfaces are left out.", "The level's depth is from the crystal's own cell, and the screening part from two runs of the supercell with the same settings, with the hole and without. There the hole's atom is a species of its own, and the others may have softer PAW files.", "The reference was calculated at its measured structure.", "The remaining notes are on the crystal's structure and ground state.", "The gap in r²SCAN is typically 20 to 30% too narrow, by our tests."], "values": {"binding_energy_from_the_valence_band_top_eV": 455.38, "binding_energy_shift_eV": 1.58, "initial_state_part_eV": -0.24, "screening_part_eV": 1.81, "binding_energy_from_the_valence_band_top_by_site_eV": {"Ti1": 455.31, "Ti2": 455.41}, "binding_energy_shift_by_site_eV": {"Ti1": 1.51, "Ti2": 1.61}, "initial_state_part_by_site_eV": {"Ti1": -0.29, "Ti2": -0.21}, "screening_part_by_site_eV": {"Ti1": 1.8, "Ti2": 1.82}, "counted_from": "the valence band's top", "reference_counted_from": "the Fermi level"}, "structure": {"cell": {"a": 3.905, "c": 28.145}, "sites": [["Sr", "4e", 0, 0, 0.2976], ["Sr", "4e", 0, 0, 0.4315], ["Ti", "2a", 0, 0, 0], ["Ti", "4e", 0, 0, 0.1401], ["O", "4c", 0, 0.5, 0], ["O", "4e", 0, 0, 0.0694], ["O", "4e", 0, 0, 0.2093], ["O", "8g", 0, 0.5, 0.1389]], "relaxed_in": "r²SCAN", "starting_structure": "a calculated one from the Materials Project"}, "ground_state": {"method": "r²SCAN", "program": "our DFT code", "energy_above_hull_meV_per_atom": 0, "magnetic_order": "none"}, "run_times": {"this_property": ["Our DFT code, r²SCAN DFPT permittivity and Born charges with their ground state (17 atoms, 81 k-points, 81-point k-mesh for the density and further k-points of its own for the field's response): 18 s on 16 vCPUs (AMD EPYC).", "pydefect, image-charge correction: 2 s on 4 vCPUs (AMD EPYC).", "Its runs, timed or not, include those on its reference."]}}